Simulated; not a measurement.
{"formula": "FePdTeO6", "space_group": "C2", "property": "magnetic ordering temperature, exchange couplings and magnons", "method": {"name": "r²SCAN+U (U = 2.5 eV on Fe) fit to collinear orders' energies, with a classical Monte Carlo", "program": "The DFT code and UppASD 6.0.2", "known_error": "On oxides and fluorides with a U it was mostly too low, and came within a quarter of the measured ordering temperature for 7 of 9 in our first test but only 1 of 11 in a second, where it gave 0.1 to 2 times the measured one, and it was far too high for a ferromagnetic iodide."}, "notes": ["These values belong to the calculated collinear order, which may well not be the real one, and another order would have others.", "The couplings are from the energies of collinear orders, with the relaxed crystal held. 19 runs were made, in cells of up to 72 atoms. The k-meshes have 30 to 63 points.", "The model leaves out anisotropy, which can hold a collinear order against a small gain.", "The Curie–Weiss temperature is much rougher than an ordering temperature, and can have the wrong sign where couplings compete.", "A coupling's neighbours are the number of such pairs that an atom of its first site has, on average.", "With the same couplings, quantum spins S would have mean-field and Curie–Weiss temperatures (S + 1)/S times as large as these classical ones.", "With a U the couplings and magnons may still be too strong. Classical spins order too low, which can hide that in the temperature.", "The values leave out spin–orbit coupling.", "The remaining notes are on the crystal's structure and ground state.", "The crystal's structure is within 0.1 Å of space group P312.", "In our tests on oxides, the gap in r²SCAN with a U missed measured ones by 0.5 eV on average, and was about as often too wide as too narrow.", "r²SCAN+U can choose the wrong magnetic order, or give one to a crystal that really has none.", "With a U, an order of the d orbitals can distort a crystal far more than it really does."], "caution": "Some of these results are doubtful; see the notes after them.", "values": {"neel_temperature_K": null, "mean_field_temperature_K": null, "curie_weiss_temperature_K": -13, "model_keeps_the_order": false, "magnon_bandwidth_meV": null, "mean_spins_with_what_they_induce_μB": {"Fe": 4.0}, "chief_couplings": [{"pair": "Fe–Fe", "distance_Å": 4.54, "neighbours": 2, "spins": "half opposed", "J_meV": -0.2}, {"pair": "Fe–Fe", "distance_Å": 5.1, "neighbours": 2, "spins": "opposed", "J_meV": -0.32}, {"pair": "Fe–Fe", "distance_Å": 5.1, "neighbours": 4, "spins": "half opposed", "J_meV": -0.1}, {"pair": "Fe–Fe", "distance_Å": 6.82, "neighbours": 2, "spins": "half opposed", "J_meV": 0.47}, {"pair": "Fe–Fe", "distance_Å": 6.82, "neighbours": 4, "spins": "opposed", "J_meV": -0.3}, {"pair": "Fe–Fe", "distance_Å": 6.82, "neighbours": 4, "spins": "parallel", "J_meV": -0.1}, {"pair": "Fe–Fe", "distance_Å": 6.85, "neighbours": 2, "spins": "half opposed", "J_meV": -0.59}]}, "structure": {"cell": {"a": 5.106, "b": 8.809, "c": 4.541, "beta": 90.26}, "sites": [["Fe", "2a", 0, 0, 0], ["Pd", "2b", 0, 0.6677, 0.5], ["Te", "2b", 0, 0.3338, 0.5], ["O", "4c", 0.1503, 0.4964, 0.734], ["O", "4c", 0.1703, 0.1779, 0.7333], ["O", "4c", 0.1839, 0.828, 0.7347]], "relaxed_in": "r²SCAN+U (U = 2.5 eV on Fe)", "starting_structure": "a calculated one, made by putting other elements into a structure from the Materials Project or the Crystallography Open Database and relaxing it with the learned potential PET-OMat"}, "ground_state": {"method": "r²SCAN+U", "program": "dft", "energy_above_hull_meV_per_atom": 66, "magnetic_order": "antiferromagnetic"}, "notes_on_the_results": {"notes": ["Some of its fitted couplings may be false, so none of these values can be relied on.", "They are fitted to E = −Σ J e·e over pairs of unit vectors, so a positive J favours parallel spins. There are 7 couplings, out to 6.8 Å, which take in those of longer bonds. The fit misses the energies by 0.04 meV per spin, where those energies span 2.5 meV per spin. So large a misfit could hide weak couplings that matter, so the results are rough.", "All of one atom's couplings add up to: Fe +1.43 meV. In such a sum each counts as positive where it favours this order. In the model, parallel spins lie 2.4 meV per spin above this order, with the structure held.", "Cooled in UppASD, the model ends in a spiral or canted state, 0.86 meV per spin below this order. That gain is 54.5% of the cooled state's energy. In that state the Fe–Fe pairs at 6.82 Å that are opposed in this order have a mean cosine of −0.59, and the Fe–Fe pairs at 6.85 Å that are parallel in this order have a mean cosine of −1.00.", "In a classical Monte Carlo (UppASD) the cooled state orders at 8.8 K, against 12 K in mean field. Since that state isn't the collinear order that was calculated, neither of its temperatures is given as a value.", "The fit has strong couplings of opposite signs at about 6.8 Å. They may stand in for a longer bond that it lacks, in which case its ordering temperature and magnons may be far off.", "The remaining notes are on the crystal's structure and ground state.", "The crystal's relaxation began in space group P312 with 9 atoms in the primitive cell, and didn't keep that symmetry."]}, "run_times": {"this_property": ["r²SCAN+U single point, 19 runs (spin-polarised): from 60 s (36 atoms, 63 k-points) to 6.1 min (72 atoms, 30 k-points) on 16 vCPUs (Intel Xeon), summing to 64 min.", "UppASD, classical Heisenberg Monte Carlo temperature scan with the model's ground state (4 spins and 40 couplings per cell, supercells of some thousands of spins): 46 s on 16 vCPUs (AMD EPYC).", "Together these used 17 vCPU-hours."]}}